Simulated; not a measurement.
{"subject": "Diffusion of one Ti adatom on Co(0001) under 1.5% of biaxial compression", "series": ["Adatoms on Co(0001) under 1.5% of biaxial compression, in which the adatom changes", "Ti adatoms on Co(0001), under strain, in which the biaxial strain changes"], "substrate": "The cell has Co₆₄ and one adatom, in 9.91 × 9.91 Å at 60°, and is 22.0 Å high. It was cut from the hcp crystal (a = 2.516 Å in RPBE, and r²SCAN+rVV10's c/a of 1.626), with close-packed rows along x, and its lowest 32 atoms are held. In RPBE the slab's moments of over 0.3 μB are all parallel. The clean slab was relaxed in each semilocal method, also from one random shake, which found nothing lower by over 0.02 eV. No other reconstruction was tried, whatever the real face does.", "method": {"RPBE": "Plane-wave PAW in the DFT code, with a cutoff of 420 eV (the middle of a smooth one), 3 × 3 k-points centred on Γ, Gaussian smearing of 0.15 eV extrapolated to zero, and a dipole correction. Spin is collinear, with a free moment. Each site and saddle is converged to 0.03 eV/Å on DFT's own forces, and each saddle's DFT curvature along its path is negative or nearly zero, unless a doubt says otherwise. Forces had an SCF tolerance of 1e-6 eV an atom, which is looser than the default. Each energy had the default, and the program's search for lower electronic states. In a magnetic slab that search keeps the order of the slab's moments.", "r²SCAN+rVV10": "Converged in the same way at its own lattice constant (-2.1%), with a cutoff of 510 eV. Its points began at RPBE's, and it had no search of its own for other sites or paths.", "search": "The learned potential PET-OMat-S v1.0.0, corrected to this case's 12 RPBE points, proposed the structures. From 6 unlike places it found 2 sites and traced 2 paths between sites, and 4 exchanges with one surface atom, of which DFT followed the lowest if it came within about 0.6 eV of the hops. Every energy here is DFT's, but which sites a saddle joins, and the stability of each point in other directions, rest on that corrected potential. An exchange that DFT didn't follow can still end far below the adatom's lowest site.", "left_out": "The energies have no zero-point or thermal part, and no spin–orbit coupling. The cell is neutral, and the surface has no defects but those named."}, "known_errors": ["No measurement on a strained, capped, alloyed or partly covered metal was compared. Against 87 measured barriers on flat faces, mostly of metals, r²SCAN+rVV10's median error is 26% (0.08 eV), more often too high than too low, which misses our mark of 20%. Between cases that share an adatom or a substrate and differ by over 0.1 eV, it has the right order in 169 of 186 pairs, with a mean error of 47% of the mean difference. The measurements have errors too, and those of different laboratories sometimes differ severalfold. On the 67 that all three have, the median errors are 25% in r²SCAN+rVV10, 26% in PBEsol and 19% in RPBE.", "Against 26 measured adsorption energies of metal atoms, nearly all on metals, r²SCAN+rVV10's median error is 26% (0.53 eV; always guessing the measured median gives 15%), and it binds too strongly in 21. That misses our mark of 10%.", "A harder search from other starts, begun on another potential, was made for 24 random cases of this sort. It changed none of 31 barriers by over 0.03 eV, and 2 more had a value in only one of the searches. Rearranged structures are only met by chance, and it met one over 0.1 eV below the usual search's lowest in 1 of those cases. In one its lowest site was 1.6 eV (20%) higher.", "In 15 random cases on flat metals, two more layers with a finer k-mesh and more vacuum changed barriers by a mean of 0.01 eV (2% of their mean size) and at most 0.03 eV, and adsorption energies by a mean of 0.04 eV (1% or less of their mean size) and at most 0.14 eV. In 1 case the larger cell gave no barrier. In one more the two cells' lowest sites were unlike structures, 2.8 eV apart.", "In 11 random cases on flat metals, a wider cell changed barriers by a mean of 0.01 eV (3% of their mean size) and at most 0.07 eV, and adsorption energies by a mean of 0.04 eV (1% of their mean size) and at most 0.11 eV. In one more the two cells' lowest sites were unlike structures, 1.1 eV apart."], "meanings": "An adsorption energy is from the clean slab and the free atom, and is negative where the atom binds. A barrier for hopping is the highest saddle on the lowest route that was found from the adatom's lowest site to a copy of it, less that site's energy. A structure counts as rearranged, and not as a site, if an atom of the slab has left its place, or if the adatom lies over 2 Å below where it would touch the slab from above (by covalent radii).", "energies_eV": {"barrier for hopping, in the easiest direction": {"RPBE": 0.171, "r²SCAN+rVV10": 0.099}, "adsorption energy": {"RPBE": -4.781, "r²SCAN+rVV10": -4.986}}, "rates_per_second": {"about": "At 25, 100, 250 and 400 °C, for crossing one copy of that saddle from the site that its barrier counts from, by transition-state theory with no tunnelling or recrossing. Every method takes RPBE's prefactors, which treat the adatom alone, on a held slab, as a quantum harmonic oscillator. The prefactors haven't been checked against measurements, and an error of 0.1 eV in a barrier changes a rate 49-fold at 25 °C and 5.6-fold at 400 °C.", "hopping, in the easiest direction": {"prefactor": "2.8e12, 2.8e12, 2.8e12, 2.8e12 (from vibrations of 2.6, 2.6 and 7.6 THz at the site, and 2.5 and 7.4 THz across the saddle)", "note": "The barrier is under 3 kT from 250 °C in r²SCAN+rVV10, and from 400 °C in RPBE. The motion is then no longer by separate hops, and the rate is only a scale.", "RPBE": "3.6e9, 1.4e10, 6.2e10, 1.4e11", "r²SCAN+rVV10": "5.9e10, 1.3e11, 3.1e11, 5.0e11"}}, "routes_in_RPBE": {"barrier for hopping, in the easiest direction": "Routes of this height span the whole plane. On the corrected potential one of them has 2 moves, of 1.4 and 1.4 Å, and advances by (-2.5, 0.0) Å."}, "sites_and_saddles_in_RPBE": {"lowest site": {"place": "an hcp hollow (above an atom of the second layer)", "nearest_neighbours_A": "3 Co at 2.27", "height_over_the_clean_slab's_outermost_atom_A": 1.72, "most_displaced_atom_of_the_slab": "Co, by 0.05 Å", "adatom's_Bader_charge_e": 0.96, "adatom's_Hirshfeld_moment_muB_along_the_top_layer's": -1.12, "change_in_the_work_function_eV": -1.09, "atoms_around_the_adatom_A": "Ti 0.00 0.00 0.00; Co 1.28 -0.74 -1.71; Co 0.00 1.48 -1.71; Co -1.29 -0.74 -1.71; Co 2.46 1.42 -1.69; Co 0.00 -2.84 -1.69; Co -2.46 1.42 -1.69; Co 0.00 0.00 -3.71; Co 1.24 3.58 -1.72; Co 3.71 -0.72 -1.72; Co 2.48 -2.86 -1.72; Co -1.24 3.58 -1.72; Co -2.48 -2.86 -1.72; Co -3.72 -0.72 -1.72"}, "saddle of the hop": {"energy_over_the_lowest_site_eV": 0.171, "place": "0.3 Å from an fcc hollow (above no atom of the second layer)", "nearest_neighbours_A": "2 Co at 2.23, 1 Co at 2.44", "height_over_the_clean_slab's_outermost_atom_A": 1.77, "most_displaced_atom_of_the_slab": "Co, by 0.05 Å", "adatom's_Bader_charge_e": 0.95, "adatom's_Hirshfeld_moment_muB_along_the_top_layer's": -1.2, "change_in_the_work_function_eV": -1.13, "adatom's_rough_share_of_the_motion_along_the_path": 0.94, "atoms_around_the_adatom_A": "Ti 0.00 0.00 0.00; Co -1.28 0.42 -1.77; Co 1.29 0.42 -1.77; Co 0.00 -1.74 -1.71; Co 0.00 2.55 -1.72; Co -2.47 -1.73 -1.74; Co 2.48 -1.73 -1.74; Co 0.00 1.14 -3.75; Co -2.47 2.56 -1.76; Co 2.48 2.56 -1.76; Co -1.23 -1.02 -3.76; Co 1.24 -1.02 -3.76; Co -3.71 0.41 -1.77; Co 3.72 0.41 -1.77"}}, "clean_surface": {"work_function_eV": {"RPBE": 4.82, "r²SCAN+rVV10": 5.18}, "top_layer's_d_band_centre_from_the_Fermi_level_eV": {"RPBE": {"Co": -1.39}}, "largest_Hirshfeld_moment_of_an_atom_muB": {"RPBE": 1.73, "r²SCAN+rVV10": 1.85}}, "free_atom": {"moment_muB": {"RPBE": 3.7, "r²SCAN+rVV10": 4.0}, "note": "Each is that method's lowest state, while the real atom has 2 unpaired electrons (by ASE's table)."}, "run_times": ["r²SCAN+rVV10 relaxation of a bulk metal in the DFT code (2 atoms): 14 s on 8 vCPUs (AMD EPYC).", "r²SCAN+rVV10 relaxation of a clean slab (64 atoms): 323 s on 16 vCPUs (AMD EPYC).", "RPBE relaxation of a bulk metal in the DFT code (2 atoms): 13 s on 8 vCPUs (AMD EPYC).", "RPBE relaxation of a clean slab, 2 runs (64 atoms): 67 to 298 s each on 16 vCPUs (Intel Xeon).", "search for sites and paths on the learned potential PET-OMat-S v1.0.0 (65 atoms): 160 s on 8 vCPUs (AMD EPYC).", "RPBE single points that steer the search in the DFT code, 2 runs (65 atoms): 233 to 309 s each on 16 vCPUs (AMD EPYC, AMD EPYC 9755).", "search for sites and paths on the learned potential PET-OMat-S v1.0.0, corrected to the DFT points so far, 2 runs (65 atoms): 100 to 264 s each on 8 vCPUs (AMD EPYC, Intel Xeon).", "RPBE points that settle a minimum, and its search for lower states, in the DFT code, 2 runs (65 atoms): 454 to 782 s each on 16 vCPUs (Intel Xeon).", "RPBE points that settle a saddle, and its search for lower states, in the DFT code (65 atoms): 873 s on 16 vCPUs (Intel Xeon).", "RPBE single point of a clean slab, with the search for lower states, in the DFT code (64 atoms): 170 s on 16 vCPUs (AMD EPYC).", "RPBE states of a free atom in the DFT code (1 atoms): 65 s on 8 vCPUs (AMD EPYC).", "RPBE single points for the adatom's vibrations in the DFT code, 2 runs (65 atoms): 398 to 443 s each on 16 vCPUs (AMD EPYC 9755, Intel Xeon 6975P-C).", "r²SCAN+rVV10 single point of a clean slab, with the search for lower states, in the DFT code (64 atoms): 349 s on 16 vCPUs (AMD EPYC).", "r²SCAN+rVV10 states of a free atom in the DFT code (1 atoms): 75 s on 8 vCPUs (AMD EPYC).", "r²SCAN+rVV10 points that settle a minimum, and its search for lower states, in the DFT code, 2 runs (65 atoms): 708 to 775 s each on 16 vCPUs (Intel Xeon).", "r²SCAN+rVV10 points that settle a saddle, and its search for lower states, in the DFT code (65 atoms): 719 s on 16 vCPUs (AMD EPYC)."]}